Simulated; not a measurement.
{"title": "Diffusion of Nb through PtAl₂, by Al vacancies", "series": ["Guests in PtAl₂, on the Al site", "Nb in intermetallic compounds, on a host atom's site"], "method": "Plane-wave PAW DFT in our DFT code, in a neutral periodic cell of the ideal crystal, of fixed size, at 0 K, with no zero-point energy or spin–orbit coupling. The learned potential PET-OMat-S 1.0 proposed starting structures, and gives none of the values. r²SCAN relaxed them with quicker settings: a 2×2×2 k-mesh, a smearing of 0.2 eV, coarser grids, larger cores for a host's late metals, and plane waves that fade out around 390 eV. r²SCAN's energies are single points at those structures, on a 6×6×6 mesh (interpolated from a coarser one) with that cutoff at 570 eV and a search for lower electronic and magnetic states, and are extrapolated from a smearing of 0.1 eV to none. PBEsol, RPBE and optB86b-vdW gave single points on the coarse mesh, with spin only where r²SCAN has moments and with those structures stretched to each one's own lattice, and take r²SCAN's correction for the mesh.", "search": "The potential found 17 forms and tried 86 paths between them. r²SCAN then made 15 relaxations, screened the saddles that could matter by single points, and made 3 climbing-image elastic bands, from bent starts. No saddle's vibrations were calculated. The search allows one vacancy, within 5.4 Å of the guest, and at most one host atom on a wrong site, so it leaves out clusters of vacancies. This is diffusion through the perfect lattice, while in a real film grain boundaries are often much faster.", "definitions": "The migration barrier is the highest saddle of the lowest path found on which the guest can travel without end, over the defect's lowest form. The pair has to travel as a whole, so the vacancy must also get round the guest, or leave it and come back. A binding energy is positive where the two attract. The activation energies are the highest saddle over the lone guest on its site, with and without the cost of making the vacancy, and hold at low temperature while few guests are paired. But where a vacancy costs less than the binding energy, most guests on these sites are paired in equilibrium, so the one with equilibrium vacancies counts from the pair, and equals the migration barrier. Clusters aren't allowed for. A guest that prefers another sort of site has to pay that difference too. A removed host atom goes to a reservoir at either of two limits. Each is where the host meets that pure element (face-centred cubic Pt; face-centred cubic Al) or, if that comes first, where the other element's vacancies cost nothing. Each method has its own limits, which are named as in r²SCAN. These are outer bounds, which ignore antisites, the host's other compounds and any that the guest would form. A relaxation volume is by how much the defect would swell a free crystal, and directions are on the conventional cell's three axes.", "known_errors": "Against measurements, the main method's activation energies with equilibrium vacancies, taken at a pure element's chemical potential or midway between the two and not at these records' narrower limits, were 51% off on average (2.25 eV, and at worst 101% too high, for Mo in MoSi₂) for 10 cases in TiC, ZrC, NbC, NiAl, MoSi₂, TiSi₂, CoSi₂ and TiN, and 9 were too high. That misses our mark for the values. The other functionals erred alike. The cell's size and the search's limits explain a part. The rest, which wasn't tested, is probably that real samples are off stoichiometry, and diffuse by clusters of defects or along boundaries. So diffusion in a real film may be many decades faster. The barrier wasn't checked apart from the other terms. In tests, a final mesh 1.6 times as dense moved 9 barriers by 0.01 eV on average (0.4% of their size, and 0.03 eV at most), and 21 vacancies' formation energies by 0.03 eV on average (1.4% of their size, and 0.13 eV at most). Cells of twice the size moved 14 barriers by 0.09 eV on average (3.0% of their size, and 0.39 eV at most), and 12 vacancies' formation energies by 0.07 eV on average (2.3% of their size, and 0.29 eV at most). VASP in our DFT code's place moved 7 barriers by 0.01 eV on average (0.3% of their size, and 0.02 eV at most), and 4 vacancies' formation energies by 0.01 eV on average (0.3% of their size, and 0.02 eV at most). The search can miss a lower path or form. Of 53 routes that a test searched again, twice as hard and with other potentials, 4 ended with a saddle or a resting form over 0.1 eV lower, and 2 with one that much higher, by up to 23% of the barrier. Binding energies are less sure in proportion. The denser mesh moved 7 of them by 0.03 eV on average (9% of their size, and 0.06 eV at most), and the larger cells moved 10 by 0.04 eV (10%, and 0.14 eV at most).", "host": {"name": "PtAl₂", "structure": "fluorite", "space_group": "Fm-3m (225)", "r²SCAN lattice constants, Å": [5.906, 5.906, 5.906], "r²SCAN bulk modulus, GPa": 141, "supercell": "96 sites, at least 11.81 Å from their images", "formation energy, eV per atom": {"r²SCAN": -0.97, "PBEsol": -0.87, "RPBE": -0.88, "optB86b-vdW": -0.88}, "r²SCAN mean Bader charges, e": {"Pt": -4.03, "Al": 2.02}, "r²SCAN chemical potentials, in eV from the pure elements'": {"Pt-rich": {"Pt": 0.0, "Al": -1.45}, "Al-rich": {"Pt": -2.9, "Al": 0.0}}}, "values": {"migration barrier, eV": {"r²SCAN": 1.24, "PBEsol": 1.19, "RPBE": 1.13, "optB86b-vdW": 1.15}, "vacancy's formation energy, eV": {"against pure Al": {"r²SCAN": 2.47, "PBEsol": 2.51, "RPBE": 2.12, "optB86b-vdW": 2.34}, "Pt-rich": {"r²SCAN": 1.02, "PBEsol": 1.21, "RPBE": 0.8, "optB86b-vdW": 1.01}, "Al-rich": {"r²SCAN": 2.47, "PBEsol": 2.51, "RPBE": 2.12, "optB86b-vdW": 2.34}}, "activation energy with equilibrium vacancies, eV": {"Pt-rich": {"r²SCAN": 2.13, "PBEsol": 2.27, "RPBE": 1.84, "optB86b-vdW": 2.05}, "Al-rich": {"r²SCAN": 3.58, "PBEsol": 3.57, "RPBE": 3.16, "optB86b-vdW": 3.38}}, "binding energy of the lowest pair, eV": {"r²SCAN": 0.13, "PBEsol": 0.12, "RPBE": 0.1, "optB86b-vdW": 0.11}, "activation energy at a fixed concentration of vacancies, eV": {"r²SCAN": 1.11, "PBEsol": 1.06, "RPBE": 1.04, "optB86b-vdW": 1.04}, "r²SCAN binding energy of a pair 5.11 Å apart, eV": 0.13, "the path's highest hop that moves the guest": {"in which": "the guest moves 2.1 Å", "its top over the lowest pair, eV": {"r²SCAN": 1.24, "PBEsol": 1.19, "RPBE": 1.13, "optB86b-vdW": 1.15}}, "directions": "That barrier is for travel in all three dimensions.", "agreement": "r²SCAN, PBEsol, RPBE and optB86b-vdW put the migration barrier from 1.13 to 1.24 eV, a spread of 9% of r²SCAN's value."}, "rates": {"about": "Each is log₁₀ of a rate in s⁻¹, as ν exp(−E/kT) with that functional's energy. ν is 3.7 THz, the frequency in a sine-shaped well of the limiting hop's r²SCAN height, length and mass. That leaves out the entropy and the number of equivalent hops, which can add two or more decades, and an error of 0.1 eV is 0.75 decades at 400 °C.", "one pair's passages over the highest saddle": {"100 °C": {"r²SCAN": -4.2, "PBEsol": -3.4, "RPBE": -2.8, "optB86b-vdW": -2.9}, "400 °C": {"r²SCAN": 3.3, "PBEsol": 3.7, "RPBE": 4.1, "optB86b-vdW": 4.0}, "800 °C": {"r²SCAN": 6.7, "PBEsol": 7.0, "RPBE": 7.2, "optB86b-vdW": 7.2}}}, "the lowest form, in r²SCAN": {"form": "The guest is on a site of Al, 0.12 Å from its centre. Empty site: Al (5.0 Å from the guest).", "guest's nearest atoms' distances, Å": {"Pt": [2.55, 2.59, 2.59, 2.6], "Al": [2.97, 2.97, 2.97, 3.05, 3.05, 3.05]}, "guest's Bader charge, e": 1.4, "guest's Bader volume, Å³": 14.9, "guest's moment, μB": 0.0, "relaxation volume, Å³": -1.3, "atoms around the guest (x y z from it, Å)": "Pt -1.47 1.47 -1.47; Pt 1.53 1.43 1.53; Pt 1.53 -1.53 -1.43; Pt -1.43 -1.53 1.53; Al -2.97 -0.05 0.05; Al 0.05 2.97 0.05; Al 0.05 -0.05 -2.97; Al 0.07 -0.07 3.04; Al 3.04 -0.07 0.07; Al 0.07 -3.05 0.07"}, "the highest saddle, in r²SCAN": {"on a hop in which": "the guest moves 2.1 Å", "guest's nearest atoms' distances, Å": {"Pt": [2.53, 2.54, 2.63], "Al": [2.81, 2.82, 3.23, 3.25]}, "guest's Bader charge, e": 1.23, "guest's Bader volume, Å³": 17.5, "guest's moment, μB": 0.0, "relaxation volume, Å³": -1.0, "atoms around the guest (x y z from it, Å)": "Pt -2.18 -0.63 1.13; Pt 1.14 -0.63 -2.18; Pt 0.97 2.25 0.95; Al -0.56 0.93 2.59; Al 2.60 0.93 -0.57; Al -0.51 -2.04 2.45; Al 2.47 -2.05 -0.52; Al -3.39 0.88 -0.48"}, "path": {"about": "Energies here are r²SCAN's with the quicker settings, over form A, which is the lowest with the final ones. These hops can be repeated without end, and each round advances the guest by 2.09 Å along [0 1 1] on average.", "forms": {"A": {"energy, eV": 0.0, "form": "The guest is on a site of Al, 0.12 Å from its centre. Empty site: Al (5.0 Å from the guest)."}, "B": {"energy, eV": 0.14, "form": "The guest is on a site of Al, 0.04 Å from its centre. Empty site: Al (4.2 Å from the guest)."}, "C": {"energy, eV": 0.1, "form": "The guest is on a site of Al, 0.13 Å from its centre. Empty site: Al (2.8 Å from the guest)."}, "D": {"energy, eV": 0.2, "form": "The guest lies off the sites, 2.19 Å from the nearest. Empty sites: Al (2.2 Å from the guest), Al (2.2 Å from the guest)."}}, "hops": [{"from": "A", "to": "B", "in which": "an atom of Al moves 3.01 Å", "top, eV": 1.21}, {"from": "B", "to": "C", "in which": "an atom of Al moves 2.92 Å", "top, eV": 1.15}, {"from": "C", "to": "D", "in which": "the guest moves 2.1 Å", "top, eV": 1.25}, {"from": "D", "to": "C", "in which": "the guest moves 2.1 Å", "top, eV": 1.25}, {"from": "C", "to": "B", "in which": "an atom of Al moves 2.92 Å", "top, eV": 1.15}, {"from": "B", "to": "A", "in which": "an atom of Al moves 3.01 Å", "top, eV": 1.21}]}, "run_times": ["r²SCAN relaxation of the perfect supercell, in our DFT code (96 atoms): 54 s on 16 vCPUs (Intel Xeon).", "r²SCAN single points at the full cutoff, on the fine mesh with a search for lower electronic states, and on the coarse mesh, in our DFT code, 7 runs (95 to 96 atoms): 28 to 43 s each on one H100.", "single points in PBEsol, RPBE, optB86b-vdW, in our DFT code, 4 runs (95 to 96 atoms): 12 to 22 s each on one H100.", "relaxations of a reference crystal or molecule in each functional, in our DFT code, 8 runs (1 to 3 atoms): 6 to 15 s each on 8 vCPUs (AMD EPYC).", "a search for forms and paths with the learned potential PET-OMat-S 1.0, which only proposes structures (95 atoms): 599 s on 8 vCPUs (AMD EPYC).", "a stretch of the search for the lowest path, which is many r²SCAN relaxations and elastic bands, in our DFT code (95 atoms): 96 s on one H100.", "a search for single sites' forms with the learned potential PET-OMat-S 1.0, which only proposes structures, 2 runs (95 to 96 atoms): 48 to 190 s each on 4 vCPUs (AMD EPYC, Intel Xeon).", "r²SCAN relaxations of one site, in our DFT code, 2 runs (95 to 96 atoms): 23 to 89 s each on 8 vCPUs (AMD EPYC, AMD EPYC 9755)."]}